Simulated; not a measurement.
{"formula": "K3Sb", "space_group": "Fm-3m", "property": "point defect", "of": {"defect": "Sn on Sb's site"}, "method": {"name": "r²SCAN+rVV10 supercell at one k-point, searched from several starting structures in PBEsol, corrected for its size, and set against HSE06's band edges", "program": "VASP 6.6.1, with our DFT code for the band edges and the permittivity, and pydefect 0.10.1 for the correction", "known_error": "Twenty-four acceptors' levels were 0.26 eV from measured ones on average, and mostly too deep; formation energies were 0.5 eV off for Schottky and Frenkel pairs, nearly all in halides, and a like calculation of neutral oxygen vacancies was 0.8 eV off."}, "notes": ["Charges from +3 to −1 were calculated, in a supercell of 48 atoms whose images lie 11.9 Å apart. There, at one mean-value k-point, away from Γ, VASP relaxed 18 defect structures with PBEsol, and then, with r²SCAN+rVV10, the best at each charge that the defect held. A relaxation stops, often at its first step in the second functional, once it is predicted to gain under 4 meV more in the first or 8 meV in the second, and that gain is counted. One that runs out of steps may have up to 50 meV left. The size correction (after Kumagai and Oba) uses a static permittivity of 14.3.", "Each charge's spin was chosen at a k-point that splits degenerate levels, and in PBEsol unless another came close there, so a higher one may be the true one. Only the nearest neighbours are listed, so longer bonds may be left out.", "The remaining notes are on the crystal's structure and ground state.", "The gap in r²SCAN+rVV10 is typically 20 to 30% too narrow, by our tests.", "With spin–orbit coupling a gap in r²SCAN+rVV10 is usually too narrow, so it needn't be nearer the real one than the gap without."], "caution": "Some of these results are doubtful; see the notes after them.", "values": {"host_band_gap_eV": 1.47, "stable_charges": [1, 0, -1], "transition_levels": [{"charges": "+1/0", "above_valence_band_eV": 0.55, "below_conduction_band_eV": 0.92}, {"charges": "0/-1", "above_valence_band_eV": 1.18, "below_conduction_band_eV": 0.29}], "formation_energy_with_fermi_level_at_valence_band_top_eV": {"+1": -0.07, "0": 0.48, "-1": 1.66}, "formation_energy_with_fermi_level_in_mid_gap_eV": 0.48, "growth_for_these_energies": {"favours_the_defect": "most", "chemical_potentials_from_elements_at_0_K_eV": {"Sn": -0.76, "Sb": -2.2}, "in_equilibrium_with": ["elemental K", "solid KSn from the Materials Project"]}, "unpaired_electrons": {"+1": 2, "0": 1, "-1": 0}, "capture_of_a_carrier": {"charge_before": -1, "captures": "hole", "zero_phonon_line_eV": 1.18, "relaxation_energy_eV": 0.29, "mean_phonon_energy_meV": 15, "huang_rhys_factor": 20.2, "classical_barrier_to_nonradiative_capture_eV": 0.66, "emission_peak_if_radiative_eV": 0.88, "emission_width_at_300_K_eV": 0.29}}, "structure": {"cell": {"a": 8.382}, "sites": [["K", "4a", 0, 0, 0], ["K", "8c", 0.25, 0.25, 0.25], ["Sb", "4b", 0.5, 0.5, 0.5]], "relaxed_in": "r²SCAN+rVV10", "starting_structure": "a measured one from the Crystallography Open Database"}, "ground_state": {"method": "r²SCAN+rVV10", "program": "our DFT code", "energy_above_hull_meV_per_atom": 0, "magnetic_order": "none"}, "notes_on_the_results": {"notes": ["Aligned by the mean electrostatic potential, HSE06's valence-band top lies 0.19 eV below r²SCAN+rVV10's, and its conduction-band bottom 0.11 eV below r²SCAN+rVV10's, whose gap is 1.39 eV with the supercell's settings. These values leave out spin–orbit coupling, which narrows the ground state's gap by 0.13 eV. Unless it is said below, a deep level stays put while those edges move, so its depth changes by that edge's shift.", "At a charge of −1, it has 14 K at 3.62 to 4.32 Å, where Sb had 14 K at 3.63 to 4.19 Å. At a charge of 0, with one unpaired electron and 57% of the atoms' spin on one Sn, it has 14 K at 3.63 to 4.41 Å, where Sb had 14 K at 3.63 to 4.19 Å. At a charge of +1, with two unpaired electrons and 60% of the atoms' spin on one Sn, it has 14 K at 3.67 to 4.36 Å, where Sb had 14 K at 3.63 to 4.19 Å.", "At a charge of −1 the defect can capture a hole from the valence-band top, which frees 1.18 eV. The atoms then move, by 4.1 amu^½ Å in mass-weighted distance, and give 0.29 eV to phonons, so the emission peaks at 0.88 eV. Of that relaxation, 0.19 eV is the correction for the cell's size, mostly for the ions' polarisation beyond it. The motion and its forces are only those within the cell. By the forces that set off that motion, the phonons' mean energy is 15 meV, and so the Huang–Rhys factor is 20. That makes the band 0.15 eV wide at half its height in the cold, and 0.29 eV at 300 K. The two states' parabolas cross 0.66 eV up, which is the classical barrier to capture without light. Any error in HSE06's gap passes into these energies. Stiff modes rule the phonons' mean energy, so the Huang–Rhys factor is a lower bound. In our tests in GaN, this method's emission peaks were 0.15 to 0.9 eV too low.", "With the Fermi level at the valence-band top, the formation energy is 1.06 eV at a charge of +3. By these runs that charge is never stable, and in a larger cell the defect may not keep it.", "With the Fermi level less than 0.07 eV above the valence-band top its energy is below zero, so it would form until it had pushed the Fermi level back.", "Another form of this crystal is 1 meV per atom lower, so this one may be unstable to a distortion that this supercell can't hold."]}, "run_times": {"this_property": ["Our DFT code, r²SCAN single point, 2 runs (4 atoms): 6 s (4×4×4 k-mesh) and 6 s (7×7×7 k-mesh) on 4 vCPUs (AMD EPYC).", "Our DFT code, r²SCAN single point with band energies, 2 runs (4 atoms, 4×4×4 k-mesh): 5 s (bands at 2 k-points) and 7 s (bands at 32 k-points) on 4 vCPUs (AMD EPYC).", "Our DFT code, HSE06 single point (4 atoms, 5×5×5 k-mesh): 11 s on 16 vCPUs (AMD EPYC).", "Our DFT code, r²SCAN single point with band energies (4 atoms, 5×5×5 k-mesh, bands at 4 k-points): 5 s on 4 vCPUs (AMD EPYC).", "Our DFT code, r²SCAN DFPT Γ-point phonons, permittivity and Born charges with their ground state (4 atoms, 6×6×6 k-mesh, further k-points of its own for the field's response): 28 s on 4 vCPUs (AMD EPYC).", "pydefect, finite-size charge corrections, 18 runs: 2 s each on 4 vCPUs, summing to 36 s.", "Its runs, timed or not, include those on the perfect crystal, and any on an element, but not those behind its hull of competing phases."]}}